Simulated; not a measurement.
{"formula": "Ca4GeN4", "space_group": "P2_1/c", "property": "refractive index and optical absorption", "method": {"name": "r²SCAN by independent particles, moved to HSE06's gap, without excitons, local fields, phonons or spin–orbit coupling", "program": "dft", "known_error": "In our tests on 54 crystals with direct gaps over 1.2 eV, it missed the refractive index measured below the gap by 3% on average, while Abbe numbers were about a quarter too high, and absorption near the edge was often only half the measured."}, "notes": ["The onsets share the error of HSE06's gap. In our tests on 150 semiconductors to which it gave 1 to 4 eV, HSE06 missed the measured gap by 0.3 eV on average, and was up to about 1 eV too narrow in ionic ones.", "The remaining notes are on the crystal's structure and ground state.", "The gap in r²SCAN is typically 20 to 30% too narrow, by our tests."], "structure": {"cell": {"a": 9.232, "b": 6.027, "c": 11.107, "beta": 116.35}, "sites": [["Ca", "4e", 0.0476, 0.0766, 0.3793], ["Ca", "4e", 0.155, 0.0837, 0.1547], ["Ca", "4e", 0.3533, 0.656, 0.2303], ["Ca", "4e", 0.4222, 0.2443, 0.4557], ["Ge", "4e", 0.2304, 0.6405, 0.4473], ["N", "4e", 0.0884, 0.7466, 0.5144], ["N", "4e", 0.1643, 0.0846, 0.8135], ["N", "4e", 0.3024, 0.612, 0.8839], ["N", "4e", 0.4036, 0.5188, 0.6096]], "relaxed_in": "r²SCAN", "starting_structure": "a measured one from the Crystallography Open Database"}, "values": {"refractive_index_at_long_wavelengths": 2.29, "electronic_permittivity": 5.23, "refractive_index_at_589_nm": 2.43, "refractive_index_at_589_nm_by_polarisation": {"nearly perpendicular to the bc plane": 2.38, "along b": 2.44, "at 4° from c": 2.49}, "birefringence_at_long_wavelengths": 0.079, "birefringence_at_589_nm": 0.107, "abbe_number": null, "onset_of_direct_absorption_at_1_per_μm_eV": 2.55, "onset_above_band_gap_eV": 0.09, "onset_of_direct_absorption_at_10_per_μm_eV": 3.4, "direct_absorption_at_589_nm_per_μm": 0, "efficiency_of_an_ideal_solar_cell_0.5_μm_thick_by_direct_absorption_percent": 11.0}, "ground_state": {"method": "r²SCAN", "program": "dft", "energy_above_hull_meV_per_atom": 0, "magnetic_order": "none"}, "notes_on_the_results": {"notes": ["Every transition is moved up by 0.61 eV, which makes the least direct gap 2.46 eV, as in HSE06. That is also its band gap.", "The transition across r²SCAN's least direct gap, at Γ, is weak: its Kane energy 2|p|²/m is 0.54 eV, as a mean over polarisations. The first transition at that point whose mean Kane energy is 1 eV or more lies 0.27 eV higher.", "Some polarisation reaches 1 per μm at 2.50 eV, and at 2.72 eV all of them do, a spread of 0.22 eV. The first polarisation lies along b and the last at 30° from c, 90° apart.", "Up to 9 eV, the mean ε₂, smoothed, has peaks of 5.9 at 5.0 eV and 5.5 at 6.5 eV.", "The mean index rises by 0.1768 from 656 to 486 nm, for an Abbe number of 8.1, which doesn't count, since the crystal absorbs at or near those wavelengths.", "Sunlight (AM1.5G) offers 6.7 mA/cm² above the band gap of 2.46 eV, of which a film 500 nm thick on a mirror, with no reflection at its front, absorbs 5.5. With only the radiative loss of a perfect absorber with that gap, a film's efficiency would be 11.0%."]}, "run_times": {"this_property": ["HSE06 single point (36 atoms, 16 k-points): 27 s on 32 vCPUs (AMD EPYC).", "r²SCAN single point with independent-particle optics, 2 runs (36 atoms, 36 k-points): 21 s (1 k-point for the optics, 133 empty bands) and 9.4 min (195 empty bands) on 16 vCPUs (AMD EPYC).", "Together these used 2.8 vCPU-hours."]}}